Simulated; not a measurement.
{"formula": "Ca2MgMoN4", "space_group": "Pmn2_1", "property": "Seebeck coefficient against doping and temperature", "of": {"carriers": "holes"}, "method": {"name": "Boltzmann equation at a constant relaxation time, on r²SCAN's bands with spin–orbit coupling", "program": "The DFT code and BoltzTraP2 26.3.1", "known_error": "In our only tests with gaps over 1 eV in r²SCAN, on three oxides and TiCoSb, whose gaps reach 2.2 eV, it fell short of all 14 measured coefficients, typically by a third."}, "notes": ["BoltzTraP2 interpolated the bands from 150 k-points that symmetry leaves distinct, and misses further points near the edges by about 1 meV.", "Each mass is that of one parabolic band with as many holes and the same conductivity or Seebeck coefficient.", "The values without an axis are for grains of all orientations side by side.", "While one sign of carrier conducts, the coefficient depends on how the relaxation time changes with energy, and not on its length. The second set of values has scattering in proportion to the density of states, which in doped crystals missed measurements by more, nearly always falling short, and sometimes had the wrong sign.", "Doping only moves the Fermi level in the static crystal's bands, which is crude at 10²¹ per cm³. Phonon drag and polarons are left out, and whether the crystal can be so doped or so heated isn't calculated.", "The remaining notes are on the crystal's structure and ground state.", "The gap in r²SCAN is typically 20 to 30% too narrow, by our tests."], "caution": "Some of these results are doubtful; see the notes after them.", "values": {"net_doping_per_cm3": [1e+18, 1e+19, 1e+20, 1e+21], "seebeck_coefficient_microvolt_per_K": {"300 K": [631, 433, 239, 83], "600 K": [724, 526, 329, 150], "900 K": [778, 580, 382, 192]}, "seebeck_coefficient_with_scattering_by_density_of_states_microvolt_per_K": {"300 K": [581, 383, 191, 31], "600 K": [662, 463, 267, 81], "900 K": [714, 516, 318, 127]}, "seebeck_coefficient_by_axis_microvolt_per_K": {"a": {"300 K": [652, 454, 258, 97], "600 K": [750, 552, 355, 176], "900 K": [816, 618, 421, 233]}, "b": {"300 K": [629, 431, 237, 83], "600 K": [724, 526, 330, 151], "900 K": [777, 579, 381, 191]}, "c": {"300 K": [630, 432, 239, 80], "600 K": [718, 520, 323, 140], "900 K": [768, 570, 372, 180]}}, "conductivity_over_relaxation_time_1e18_per_ohm_m_s": {"300 K": [0.011, 0.11, 1.1, 8.7], "600 K": [0.0084, 0.084, 0.82, 6.9], "900 K": [0.0061, 0.061, 0.6, 5.3]}, "conductivity_over_relaxation_time_by_axis_1e18_per_ohm_m_s": {"a": {"300 K": [0.0026, 0.026, 0.26, 2.4], "600 K": [0.0023, 0.023, 0.23, 2.1], "900 K": [0.0019, 0.019, 0.19, 1.8]}, "b": {"300 K": [0.018, 0.18, 1.8, 14], "600 K": [0.013, 0.13, 1.3, 11], "900 K": [0.0097, 0.097, 0.96, 8.4]}, "c": {"300 K": [0.013, 0.13, 1.3, 10], "600 K": [0.0095, 0.095, 0.93, 7.6], "900 K": [0.0066, 0.066, 0.65, 5.6]}}, "fermi_level_below_the_valence_band_top_eV": {"300 K": [-0.13, -0.07, 0.0, 0.1], "600 K": [-0.32, -0.2, -0.08, 0.07], "900 K": [-0.54, -0.36, -0.18, 0.01]}, "conductivity_mass_in_electron_masses": {"300 K": [2.5, 2.5, 2.6, 3.2], "600 K": [3.3, 3.4, 3.4, 4.1], "900 K": [4.6, 4.6, 4.7, 5.4]}, "seebeck_mass_in_electron_masses": {"300 K": [2.9, 2.9, 2.9, 2.9], "600 K": [3.0, 3.0, 3.0, 3.0], "900 K": [3.0, 3.0, 3.0, 3.0]}, "highest_power_factor_over_relaxation_time_1e10_W_per_m_K2_s": {"300 K": 7.4, "600 K": 16, "900 K": 19}, "doping_at_that_power_factor_per_cm3": {"300 K": 3e+20, "600 K": 8e+20, "900 K": 1e+21}, "seebeck_coefficient_at_that_power_factor_microvolt_per_K": {"300 K": 156, "600 K": 166, "900 K": 192}, "gap_of_these_bands_eV": 2.84}, "structure": {"cell": {"a": 7.074, "b": 6.424, "c": 5.386}, "sites": [["Ca", "4b", 0.2469, 0.1761, 0], ["Mg", "2a", 0, 0.3477, 0.4823], ["Mo", "2a", 0, 0.6615, 0.973], ["N", "2a", 0, 0.3949, 0.1008], ["N", "2a", 0, 0.6385, 0.635], ["N", "4b", 0.2274, 0.8066, 0.0479]], "relaxed_in": "r²SCAN", "starting_structure": "a calculated one from the Alexandria database"}, "ground_state": {"method": "r²SCAN", "program": "dft", "energy_above_hull_meV_per_atom": 35, "magnetic_order": "none"}, "notes_on_the_results": {"notes": ["The bands have a gap of 2.84 eV, against a gap of 2.84 eV without spin–orbit coupling.", "Within 0.3 eV of their top, the valence bands have maxima at the zone-boundary point k = (0, 0.5, 0) (one valley), at the zone-boundary point k = (0.5, 0.5, 0) (one valley, 0.07 eV lower) and at the zone-boundary point k = (0, 0.5, 0) (one valley, 0.17 eV lower). Here k is in the reciprocal axes of the conventional cell. Valleys with a barrier of under 15 meV between them count as one.", "The highest power factor is sought among the dopings of 10¹⁷ to 10²¹ per cm³ that give the coefficient the carriers' own sign, and leave the Fermi level within 0.5 eV of the gap. At 900 K it is still rising at one of those limits."]}, "run_times": {"this_property": ["r²SCAN+SOC single point with band energies, 3 runs (16 atoms, 48 k-points): from 21 s (bands at 4 k-points) to 48 s (bands at 139 k-points) on 16 vCPUs, summing to 1.7 min.", "BoltzTraP2, band interpolation and Boltzmann transport (16 atoms, 32 bands, 150 irreducible k-points): 8 s on 4 vCPUs (AMD EPYC).", "BoltzTraP2, band interpolation and search for valleys (16 atoms, 32 bands, 150 irreducible k-points): 3 s on 4 vCPUs (AMD EPYC).", "Together these used 28 vCPU-minutes."]}}